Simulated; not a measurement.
{"formula": "Fe2VCl8", "space_group": "C2/m", "property": "refractive index and optical absorption", "method": {"name": "r²SCAN+U+rVV10 by independent particles, moved to HSE06's gap, without excitons, local fields, phonons or spin–orbit coupling", "program": "dft", "known_error": "We have no test on magnets, and in our tests on 54 other crystals with direct gaps over 1.2 eV, it missed the refractive index measured below the gap by 3% on average."}, "notes": ["In a magnet one shift for all transitions is crude, and those within an ion's own shell, which colour many such crystals, are missing. Local fields would lower the index and the absorption most for light polarised perpendicular to its chains.", "HSE06 can hold up moments and open a false gap in a compound that is really a metal, as many with one d electron or a mixed valence are.", "The onsets share the error of HSE06's gap. In our tests on 44 magnetic insulators of 3d metals, HSE06 missed the measured gap, mostly an edge of absorption, by 0.7 eV on average, and was usually too wide.", "The remaining notes are on the crystal's structure and ground state.", "In our tests on five chlorides and bromides, the gap in r²SCAN with a U was up to 1.5 eV too narrow.", "r²SCAN+U+rVV10 can choose the wrong magnetic order, or give one to a crystal that really has none."], "caution": "The crystal's structure or ground state is in some doubt; see the notes after the results.", "structure": {"cell": {"a": 12.628, "b": 7.36, "c": 5.892, "beta": 92.38}, "sites": [["Fe", "4i", 0.1695, 0, 0.6233], ["V", "2a", 0, 0, 0], ["Cl", "4i", 0.1641, 0, 0.2418], ["Cl", "4i", 0.3348, 0, 0.7269], ["Cl", "8j", 0.0796, 0.2344, 0.7653]], "relaxed_in": "r²SCAN+U+rVV10 (U = 2.5 eV on Fe and 1 eV on V)", "starting_structure": "a calculated one from the Alexandria database"}, "values": {"refractive_index_at_long_wavelengths": 2.0, "electronic_permittivity": 3.99, "refractive_index_at_589_nm": 2.58, "refractive_index_at_589_nm_by_polarisation": {"along b": 1.88, "at 36° from a": 2.35, "at 33° from c": 3.31}, "birefringence_at_long_wavelengths": 0.357, "birefringence_at_589_nm": 1.435, "abbe_number": null, "onset_of_direct_absorption_at_1_per_μm_eV": 2.17, "onset_above_band_gap_eV": 0.27, "onset_of_direct_absorption_at_10_per_μm_eV": 2.21, "direct_absorption_at_589_nm_per_μm": 0.014, "efficiency_of_an_ideal_solar_cell_0.5_μm_thick_by_direct_absorption_percent": 13.6}, "ground_state": {"method": "r²SCAN+U+rVV10", "program": "dft", "energy_above_hull_meV_per_atom": 87, "magnetic_order": "antiferromagnetic"}, "notes_on_the_results": {"notes": ["Every transition is moved up by 0.86 eV, which makes the least direct gap 1.91 eV, as in HSE06. That is also its band gap.", "The transition across r²SCAN+U+rVV10's least direct gap is forbidden or nearly so: its Kane energy 2|p|²/m is under 0.01 eV. No transition at that point up to 3.0 eV higher has a mean Kane energy of 1 eV.", "Some polarisation reaches 1 per μm at 2.17 eV, and at 2.48 eV all of them do, a spread of 0.32 eV. The first polarisation lies at 20° from c and the last along b, 90° apart.", "Up to 9 eV, the mean ε₂, smoothed by 0.1 eV, has peaks of 5.5 at 2.3 eV, 3.6 at 4.1 eV, 2.0 at 6.0 eV and 3.0 at 7.6 eV.", "Light of 589 nm lies above the direct gap, so the index there is the real part of a complex one, which we haven't tested and which can change fast with the wavelength. The mean index doesn't rise from 656 nm to 486, where it is 2.28 and 1.56, so it has no Abbe number.", "Sunlight (AM1.5G) offers 16.7 mA/cm² above the band gap of 1.91 eV, of which a film 500 nm thick on a mirror, with no reflection at its front, absorbs 9.3. With only the radiative loss of a perfect absorber with that gap, a film's efficiency would be 13.6%.", "The remaining notes are on the crystal's structure and ground state.", "The crystal's relaxation moved far from the starting structure."]}, "run_times": {"this_property": ["HSE06 single point with band energies (22 atoms, 18 k-points, bands at 6 k-points, spin-polarised): 97 s on 16 vCPUs (Intel Xeon).", "r²SCAN+U+rVV10 single point with independent-particle optics (22 atoms, 80 k-points, 40-point k-mesh for the optics, 231 bands, k·p interpolation between the k-points, spin-polarised): 2.5 min on 16 vCPUs (Intel Xeon).", "r²SCAN+U+rVV10 single point with independent-particle optics (22 atoms, 80 k-points, 1 k-point for the optics, 63 empty bands, spin-polarised): 75 s on 16 vCPUs (Intel Xeon).", "Together these used 86 vCPU-minutes."]}}